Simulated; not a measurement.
{"formula": "CaIrO3", "space_group": "Cmcm", "property": "thermal expansion", "method": {"name": "the quasi-harmonic approximation to first order (Grüneisen's relation), by finite displacements in r²SCAN", "program": "The DFT code for the forces and stresses, with our own scripts for the phonons and their sums", "known_error": "In our test of r²SCAN on 24 metals, mostly elements, the mean coefficient near 300 K was typically 10% from the measured one, and nine in ten were within 27%, while along an axis r²SCAN and PBEsol differed by up to 7 × 10⁻⁶/K in seven metals, and by 17 in a layered one."}, "notes": ["The phonons are frozen waves at 2 special wavevectors, in supercells of up to 40 atoms, with the crystal pulled and pushed by up to 0.8%.", "The modes and the stiffness are kept as at 0 K, so above 300 K a real crystal's coefficient usually rises further than these do.", "The full quasi-harmonic approximation, which lets the crystal soften as it swells and here, as a simplification, takes each frequency as a straight line in the strain, is no surer than the first order.", "The middle third of the modes may mix unlike ones, so its mean frequency may be that of none of them.", "In our test, a finer set of wavevectors typically moved the Grüneisen parameter of a group of modes by under 0.1, but by up to 0.4, and its mean frequency by up to 6%.", "The listed modes are at the volume of 0 K, and their Grüneisen parameters are for pressure from all sides. A single mode's is less sure than a group's, above all at a low frequency.", "In a metal the axes are much less sure than their mean.", "Left out are defects, melting and other changes of phase, and any anharmonicity beyond the modes' shift with strain.", "The spins are held in their order of 0 K at every temperature, so the change of volume as that order is lost, as in Invar, is left out too, as is their heat capacity.", "Heat's excitation of an ion's low-lying d or f levels isn't calculated, so where such levels are unequally filled the axes can be far off.", "In our test of r²SCAN on magnetic metals, the mean coefficient was 1% too high for Fe, 18% too high for Co, 19% too low for Ni (against values from memory), and 2.4 times the measured one for Cr, which is near its Néel point.", "A mean coefficient is over the directions, and at one temperature unless a range is named. The bulk moduli are Reuss's bound. Those at 0 and 300 K are the static lattice's at those temperatures' volumes, so they have only the softening that comes from swelling. The modes are grouped by frequency, and their Grüneisen parameters are weighted by heat capacity. Those, the thermal pressures and any compliances are at the volume of 0 K with zero-point motion, and the mean coefficient is the thermal pressure over three times the modulus there.", "Wavevectors q are in the reciprocal axes of the conventional cell.", "The values leave out spin–orbit coupling.", "The remaining notes are on the crystal's structure and ground state.", "Without a U, r²SCAN can turn an insulating oxide or halide with moments into a metal.", "The magnetic orders were compared without spin–orbit coupling, which is strong on Ir, and can change which is lowest.", "r²SCAN can give a metal moments that are too large, or that the real one lacks, and can choose the wrong order."], "caution": "The crystal's structure or ground state is in some doubt; see the notes after the results.", "values": {"mean_linear_expansion_at_300_K_1e-6_per_K": 8.0, "expansion_by_axis_at_300_K_1e-6_per_K": {"a": 5.4, "b": 11.7, "c": 6.9}, "thermal_pressure_by_axis_at_300_K_MPa_per_K": {"a": 3.8, "b": 4.1, "c": 4.3}, "compliances_at_0_K_per_TPa": {"S11": 2.75, "S22": 5.75, "S33": 3.49, "S12": -1.05, "S13": -0.19, "S23": -1.84}, "mean_linear_expansion_by_temperature_1e-6_per_K": {"100 K": 3.3, "200 K": 6.4, "300 K": 8.0, "400 K": 8.8, "500 K": 9.2, "700 K": 9.6, "1000 K": 9.8, "1300 K": 9.9}, "mean_linear_expansion_from_300_to_1000_K_1e-6_per_K": 9.4, "fully_quasi_harmonic_expansion_at_300_K_1e-6_per_K": 8.3, "mean_gruneisen_parameter_at_300_K": 1.44, "mean_frequency_by_third_of_the_modes_cm-1": {"lowest": 154, "middle": 351, "highest": 537}, "gruneisen_parameter_by_third_of_the_modes": {"lowest": 1.8, "middle": 1.1, "highest": 1.4}, "part_of_mean_expansion_by_third_of_the_modes_1e-6_per_K": {"lowest": 4.0, "middle": 2.0, "highest": 2.0}, "thermal_pressure_at_300_K_MPa_per_K": 4.1, "zero_point_swelling_percent_of_volume": 0.73, "volume_at_300_K_Å3_per_atom": 11.42, "density_at_300_K_g_per_cm3": 8.15, "static_bulk_modulus_GPa": 177, "bulk_modulus_at_0_K_GPa": 172, "bulk_modulus_at_300_K_GPa": 169, "heat_capacity_at_constant_pressure_at_300_K_J_per_K_mol_atoms": 19.8, "specific_heat_at_300_K_J_per_g_K": 0.353, "electrons_part_of_heat_capacity_J_per_K_mol_atoms": 0.2, "calculated_wavevectors": [{"at": "q = (0, 0, 1/2)", "percent_of_zone": 50.0, "modes_as_cm-1_and_gruneisen_parameter": [[58, 1.0], [59, 1.1], [69, 1.5], [69, 1.6], [134, 1.5], [135, 1.4], [159, 2.4], [164, 2.4], [197, 2.61], [200, 2.57], [241, 2.25], [242, 2.27], [298, 1.13], [298, 1.07], [331, 1.15], [349, 1.03], [370, 0.75], [370, 0.7], [458, 1.08], [470, 1.03], [483, 1.18], [483, 1.21], [492, 2.05], [495, 1.95], [509, 1.63], [509, 1.62], [560, 0.98], [563, 0.97], [641, 1.67], [657, 1.71]]}, {"at": "q = (1/2, 1/2, 1/2)", "percent_of_zone": 50.0, "modes_as_cm-1_and_gruneisen_parameter": [[154, 0.5], [157, 0.5], [161, 3.0], [163, 2.8], [166, 1.8], [167, 1.5], [189, 1.54], [190, 1.63], [260, 1.06], [265, 1.21], [266, 1.08], [273, 0.87], [311, 1.27], [313, 1.3], [363, 1.08], [373, 1.12], [395, 1.01], [397, 1.05], [443, 1.14], [447, 1.19], [447, 1.22], [453, 1.17], [479, 1.73], [480, 1.73], [532, 1.07], [537, 0.99], [544, 1.43], [554, 1.41], [646, 1.62], [646, 1.73]]}]}, "measured": ["The measured bulk modulus is 181 GPa, fitted with a pressure derivative of 2.3, by diamond-anvil compression to 8 GPa, on a single crystal (Ballaran et al., American Mineralogist, 2007).", "Measured: bulk modulus 181 GPa (single crystal, single-crystal compression to 8 GPa).", "Measured: bulk modulus 180.2 GPa (powder, in situ x-ray diffraction under pressure).", "Measured: volume 11.34 Å³/atom (298 K, diffraction).", "Measured: volume 11.31 Å³/atom (293 K, diffraction).", "Measured: volume 11.31 Å³/atom (205 K, diffraction)."], "structure": {"cell": {"a": 3.17, "b": 9.778, "c": 7.288}, "sites": [["Ca", "4c", 0, 0.2483, 0.25], ["Ir", "4a", 0, 0, 0], ["O", "4c", 0, 0.9217, 0.25], ["O", "8f", 0, 0.3745, 0.5506]], "relaxed_in": "r²SCAN", "starting_structure": "a measured one from the Crystallography Open Database"}, "ground_state": {"method": "r²SCAN", "program": "dft", "energy_above_hull_meV_per_atom": 0, "magnetic_order": "antiferromagnetic", "kind_of_order_is_decided_in_this_method": false}, "notes_on_the_results": {"notes": ["The wavevectors were chosen by the learned potential PET-OMat, which gives 9.4 × 10⁻⁶/K for the mean coefficient at 300 K, on a structure that the potential relaxed and DFT didn't. In our tests such a set typically missed a denser one's mean coefficient by 1%, and one time in ten by 4%, and an axis by three times as much.", "No mode at these wavevectors has a negative Grüneisen parameter.", "In DFT the crystal has no imaginary mode at the wavevectors that were calculated for these numbers, near the volume that zero-point motion gives it. The electrons are smeared by 0.25 eV, which can hide an instability that comes from states near the Fermi level. The crystal is stable throughout the zone in the learned potential PET-OMat, on a structure that the potential relaxed and DFT didn't.", "A separate calculation of its harmonic spectrum, by frozen waves, found no imaginary mode at its own wavevectors.", "The remaining notes are on the crystal's structure and ground state.", "Learned potentials relaxed some other structures of this formula and put them higher, and DFT didn't calculate them, so one may still be lower.", "The magnetic order is undecided, since the lowest states are too close to rank with confidence.", "Spin–orbit coupling takes the ground state's density of states at the Fermi level from 0.24 to 0.34 per eV per atom."]}, "run_times": {"this_property": ["The learned potential PET-OMat, relaxation, and quasi-harmonic phonons in supercells (10-atom unit cell): 2.8 min on 4 vCPUs (AMD EPYC).", "r²SCAN single point, 184 runs (spin-polarised): from 28 s (20 atoms, 300 k-points) to 65 s (40 atoms, 80 k-points) on 16 vCPUs (AMD EPYC), summing to 2.2 h.", "Together these used 35 vCPU-hours."]}}